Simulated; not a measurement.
{"formula": "Ta2AlC", "space_group": "P6_3/mmc", "property": "a first look at the mean thermal expansion and, from orthorhombic up, each axis's", "method": {"name": "quasi-harmonic phonons in a learned potential, starting from the crystal as relaxed in r²SCAN", "program": "the learned potential PET-OMAD", "settings": {"potential": "PET-OMAD"}, "run_in": "PET-OMAD", "by_quantity": ["bulk modulus: PET-OMAD, Reuss's bound at 300 K, on a structure that the potential relaxed and DFT didn't", "Grüneisen parameter: PET-OMAD, quasi-harmonic to first order, on a structure that the potential relaxed and DFT didn't, at 300 K", "heat capacity: PET-OMAD, quasi-harmonic to first order, at constant pressure, on a structure that the potential relaxed and DFT didn't, at 300 K", "linear thermal expansion: PET-OMAD, quasi-harmonic to first order, on a structure that the potential relaxed and DFT didn't, at 300 K; a mean over directions", "mean linear thermal expansion: PET-OMAD, quasi-harmonic to first order, on a structure that the potential relaxed and DFT didn't; a mean over directions"], "in_general": "The potential, not DFT, relaxes the crystal, whose phonons are calculated with it pulled and pushed. Grüneisen's relation gives the expansion, at the volume of 0 K. A potential's phonons can change erratically with strain. Which axis expands most is often wrong. The potential gives the forces and stresses. Our own scripts relax the crystal and take its compliance and force constants by finite differences, phonopy interpolates those, and the scripts sum over the modes.", "caveats": ["The phonons are on a dense mesh, with the crystal pulled and pushed a little. The axes are those of its cell in P6_3/mmc, with a = 3.07 and c = 13.86 Å. The values along them are very unsure: the length of our pulls alone can part two equivalent directions by 10 × 10⁻⁶/K, as it did when hcp Zr was treated as orthorhombic.", "In our test PET-OMAD ranked the axes rightly for only 11 of 22 crystals. It leaves out electrons, spins, defects, melting and other changes of phase, and any anharmonicity beyond the modes' shift with strain.", "This first-order formula was chosen here over the full quasi-harmonic one because it matched measured expansions better, and this crystal may have been among those compared."]}, "notes": ["Thermal expansion, quasi-harmonic to first order, in the learned potential PET-OMAD, which learned PBEsol. The potential itself relaxed the crystal, to 14.14 Å³ per atom, and every value here is for that structure, which DFT didn't relax. The phonons are on a dense mesh, with the crystal pulled and pushed a little. The axes are those of its cell in P6_3/mmc, with a = 3.07 and c = 13.86 Å. The values along them are very unsure: the length of our pulls alone can part two equivalent directions by 10 × 10⁻⁶/K, as it did when hcp Zr was treated as orthorhombic. In our test PET-OMAD ranked the axes rightly for only 11 of 22 crystals. It leaves out electrons, spins, defects, melting and other changes of phase, and any anharmonicity beyond the modes' shift with strain."], "values": {"mean_linear_thermal_expansion_at_300_K_by_a_learned_potential_in_10⁻⁶/K": 6.8, "mean_linear_thermal_expansion_from_300_to_1000_K_by_a_learned_potential_in_10⁻⁶/K": 7.7, "mean_Grüneisen_parameter_at_300_K_by_a_learned_potential": 1.59, "thermal_pressure_coefficient_at_300_K_by_a_learned_potential_in_MPa/K": 3.75, "Reuss_bulk_modulus_at_300_K_by_a_learned_potential_in_GPa": "179.5 (and 187.4 at 0 K without vibrations)", "heat_capacity_at_constant_pressure_at_300_K_by_a_learned_potential_in_J/(K·mol_of_atoms)": 20.4, "thermal_expansion_along_a_at_300_K_by_a_learned_potential_in_10⁻⁶/K": 8.0, "thermal_expansion_along_b_at_300_K_by_a_learned_potential_in_10⁻⁶/K": 8.0, "thermal_expansion_along_c_at_300_K_by_a_learned_potential_in_10⁻⁶/K": 4.4}, "structure": {"cell": {"a": 3.075, "c": 13.932}, "sites": [["Ta", "4f", "1/3", "2/3", 0.5904], ["Al", "2c", "1/3", "2/3", 0.25], ["C", "2a", 0, 0, 0]], "relaxed_in": "r²SCAN", "starting_structure": "a calculated one from the Materials Project"}, "notes_on_the_results": {"notes": ["At 300 K the mean linear coefficient is 6.8 × 10⁻⁶/K: 8.0 across c and 4.4 along c. The mean coefficient is 3.7 at 100 K, 5.9 at 200 K, 7.3 at 400 K, 7.6 at 500 K, 7.8 at 700 K, 8.0 at 1000 K and 8.0 at 1300 K, and averages 7.7 from 300 to 1000 K. The modes and the stiffness are kept as at 0 K, so a real crystal's coefficient usually rises further when hot.", "At 300 K the coefficient is the mean Grüneisen parameter, 1.59, times the heat capacity, 2.36 J/(K cm³), over three times the bulk modulus, 183.0 GPa by Reuss's bound, all at the volume that zero-point motion gives at 0 K. The first two multiply to the thermal pressure coefficient, by which the pressure rises at fixed volume: 3.75 MPa/K.", "The lowest third of the modes, at 126 cm⁻¹ on average and with 94% of their kinetic energy on Ta, have a Grüneisen parameter of 1.39, and add 2.4 × 10⁻⁶/K to the mean coefficient. For the middle third (200 cm⁻¹, 53% on Ta) those are 1.81 and 3.0, and for the highest (591 cm⁻¹, 73% on C) 1.55 and 1.5.", "If the cell were held, the thermal pressure would grow by 3.88 across c and 3.43 along c, in MPa/K. The compliances that turn that into strain, at the volume of 0 K, are S₁₁ + S₁₂ = 3.12, S₁₃ = −1.18 and S₃₃ = 3.96 per TPa.", "Zero-point motion changes the static crystal's volume by +0.49%, and warming to 300 K by a further +0.39%. That takes the bulk modulus from the static crystal's 187.4 GPa to 179.5. The heat capacity at 300 K is 20.2 J/(K·mol of atoms) at constant volume, and 20.4 at constant pressure."]}, "run_times": {"this_calculation": ["The learned potential PET-OMAD, relaxation (8 atoms): 8 s on 4 vCPUs (Intel Xeon).", "The learned potential PET-OMAD, relaxation, and quasi-harmonic phonons in supercells (8-atom unit cell): 82 s on 4 vCPUs (Intel Xeon).", "Together these used 6.0 vCPU-minutes."]}}